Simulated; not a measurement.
{"material": "amorphous SiO₂/largely crystalline HfO₂ with an oxide layer of 50% Hg and 50% Lu", "family": "dipole layers between amorphous silica and largely crystalline hafnia", "design": {"dopant": "Lu", "codopant": "Hg", "share": 50}, "added_cations_1e14_per_cm2": {"Hg": 3.63, "Lu": 3.63}, "method": "Learned potentials made this structure. NEP89 quenched the two films, and PET-MAD relaxed them, and then, with every mass set to 25 u, melted the middle of the stack at 5000 K, held it at 3200 K for 4.5 ps, cooled it to 1400 K in 9 ps and then to 100 K, and relaxed it. r²SCAN at 500 eV (PAW, Γ point, dipole correction) then relaxed it for up to 12 steps, towards 0.12 eV/Å. Atoms tagged 0 stayed where the potentials put them, and those tagged 2 moved as one body. The undoped stacks' and crystalline oxides' values were calculated beforehand in the DFT code, with the same PAW files. A threshold shift is the vacuum step of a blank, which is the same stack with a layer of HfO₂, less this stack's.", "check_against_measurements": "This method missed its check: for six elements, differences between mean shifts were 0.32 V off, where 0.25 was allowed and predicting no change gives 0.44. That supports a large change's direction, and not its size. The other quantities are unchecked. No measured shift was compared for Hg. No measured shift was compared for Lu.", "limits": "There is no silicon channel, gate metal or fixed charge, and the layer was put at the interface by hand. The potentials have no explicit long-range electrostatics. PET-MAD's energies favour large dipoles more than r²SCAN's do, so it probably exaggerates differences between layers. The slab's free faces can set its gap. The melt's height is fixed by an assumed volume for each oxide, which the added thickness mostly repeats.", "note": "This is one small glass. Its step scatters from glass to glass by 0.6 to 1.2 V, depending on the layer, so only the mean of many is a prediction. A state's shares are as the DFT code divides it among the atoms, and another division would give other shares.", "zero_of_the_shifts": "The blank only adds HfO₂ to HfO₂, which should shift nothing, yet its vacuum step lies 0.26 ± 0.05 V from that of the stack with no layer, for an unknown cause. So the zero of these shifts is unsure by about that much, and those from the blank were mostly more negative than the measured ones.", "r2SCAN": {"vacuum_step_hafnia_less_silica_eV": -0.225, "slab_gap_eV": 0.815, "highest_filled_state_shares": {"O": 0.95, "Si": 0.0, "Hf": 0.05, "Lu": 0.0, "Hg": 0.0}, "lowest_empty_state_shares": {"O": 0.5, "Si": 0.01, "Hf": 0.01, "Lu": 0.03, "Hg": 0.45}, "threshold_shift_V": -0.774, "largest_force_left_eV_per_angstrom": 0.44, "dopants": {"Hg": {"effective_coordination_number": 2.51, "oxygen_bond_angstrom": 2.136, "share_of_its_oxygens_on_Si": 0.4, "share_of_its_oxygens_on_Hf": 0.4}, "Lu": {"effective_coordination_number": 5.31, "oxygen_bond_angstrom": 2.2, "share_of_its_oxygens_on_Si": 0.16, "share_of_its_oxygens_on_Hf": 0.74}}, "Si_O_Si_bridges": 45, "oxygens_on_one_Si": 6, "O_O_bonds": 0}, "structure_from_the_learned_potentials": {"cell_angstrom": [10.5, 10.5, 29.0], "elements": "O O Si Si Si Si O Si O O O Si O O O O O O O O Si Si Si Si O O O O O O O Si O O O O O O Si O Si O O O Si Si Si Si O O Si Si Si O O O Si O O O O O O Si Si Si O O O O O O Hf O O O Hf O Hf O O Hf Hf O Hf O O O O Hf O Hf Hf O O O O O O O O O O O O O O O O Hf O O Hf Hf O Hf O O O O Hf Hf Hf O Hf Hf Hf Hf O O O O O O Hf O O O O Hf Hf O O Hf Lu O Hg Lu Hg O Hg O Lu O Lu Hg O O O O O O", "tags": "010000111110011101010010010000100010011011011011111011111011000100110000112111222221222122211122112221212111111212222112121212211211222112112121111111111111111111", "positions_angstrom": [[1.488, 1.186, 6.873], [5.383, 2.738, 11.763], [5.208, 3.607, 6.217], [2.001, 6.512, 8.438], [0.108, 1.765, 7.567], [2.524, 10.424, 6.647], [0.437, 1.77, 11.773], [1.477, 1.775, 13.034], [3.045, 3.78, 10.661], [4.473, 9.459, 10.135], [6.056, 1.918, 15.44], [10.142, 4.735, 7.867], [2.964, 9.984, 8.166], [9.105, 8.552, 10.458], [6.856, 9.94, 10.749], [6.066, 7.47, 11.098], [0.076, 7.246, 5.073], [8.278, 3.524, 11.615], [6.92, 10.474, 6.086], [5.182, 9.258, 12.795], [5.449, 0.636, 6.419], [6.545, 5.991, 6.359], [3.256, 5.403, 10.703], [3.738, 6.014, 6.082], [5.057, 3.62, 7.833], [6.629, 3.833, 9.822], [7.717, 6.801, 5.603], [5.443, 2.107, 5.74], [2.614, 6.814, 5.249], [1.752, 9.341, 5.715], [2.469, 6.645, 9.948], [5.653, 4.68, 8.897], [9.348, 0.839, 7.058], [1.266, 7.563, 7.442], [7.482, 7.396, 13.311], [9.539, 5.99, 7.047], [3.376, 6.123, 7.667], [2.914, 2.074, 15.998], [9.175, 4.697, 10.822], [9.103, 8.836, 6.188], [5.61, 9.018, 11.223], [0.492, 1.716, 9.135], [10.342, 3.314, 7.087], [0.759, 9.939, 10.686], [6.654, 3.756, 11.441], [9.23, 7.217, 6.003], [3.848, 2.467, 11.169], [7.091, 6.569, 12.028], [4.693, 5.456, 9.956], [9.258, 4.426, 9.209], [0.062, 0.904, 10.47], [4.172, 0.146, 9.044], [10.357, 8.792, 11.48], [8.345, 6.062, 11.103], [0.182, 4.879, 11.396], [0.696, 7.454, 11.683], [0.985, 5.983, 12.309], [7.96, 9.428, 8.283], [3.831, 1.464, 9.907], [8.983, 0.648, 10.172], [6.523, 4.466, 5.791], [3.907, 4.44, 5.654], [3.986, 0.092, 5.9], [8.196, 9.756, 9.88], [1.427, 7.761, 5.825], [8.323, 10.082, 6.856], [6.304, 5.107, 12.292], [2.657, 5.754, 12.192], [5.176, 6.732, 5.892], [1.083, 5.178, 8.478], [6.45, 5.825, 8.009], [5.37, 0.556, 8.039], [0.504, 0.196, 18.761], [4.291, 2.36, 18.561], [7.531, 4.261, 22.104], [2.494, 7.315, 15.805], [6.117, 9.103, 18.504], [9.327, 5.698, 20.222], [7.531, 8.042, 23.483], [0.536, 6.795, 21.902], [4.031, 4.266, 22.114], [5.782, 5.377, 22.388], [4.029, 8.045, 23.489], [2.486, 7.741, 18.924], [5.781, 0.133, 22.396], [0.531, 4.266, 22.114], [9.281, 1.496, 23.876], [4.516, 9.576, 15.766], [2.28, 1.501, 23.883], [4.031, 2.797, 23.507], [5.781, 1.498, 23.874], [0.761, 6.901, 19.723], [7.408, 6.521, 19.834], [9.296, 0.433, 20.183], [2.281, 9.193, 23.92], [2.281, 3.945, 23.927], [1.225, 2.968, 14.028], [9.944, 8.066, 15.714], [9.277, 3.941, 23.925], [0.534, 9.52, 22.104], [4.023, 1.548, 21.92], [0.005, 8.674, 19.229], [2.28, 6.75, 23.867], [1.743, 10.017, 17.296], [7.53, 1.543, 21.918], [6.909, 0.659, 17.998], [1.491, 0.291, 13.823], [10.006, 1.337, 15.325], [5.639, 8.029, 20.192], [3.987, 1.016, 19.819], [5.884, 0.363, 20.317], [4.019, 6.796, 21.903], [9.306, 4.434, 18.018], [0.533, 8.043, 23.488], [5.783, 9.189, 23.915], [2.281, 0.139, 22.401], [7.531, 9.516, 22.097], [4.812, 7.518, 17.913], [7.925, 5.912, 17.985], [4.029, 9.52, 22.104], [9.125, 8.273, 17.624], [0.531, 2.796, 23.508], [3.189, 8.662, 17.133], [9.282, 6.746, 23.855], [7.681, 1.41, 19.76], [9.281, 5.377, 22.387], [2.281, 5.383, 22.392], [4.141, 6.758, 19.74], [5.731, 6.578, 15.2], [5.784, 3.943, 23.926], [4.292, 10.114, 18.359], [2.13, 0.339, 20.171], [5.779, 6.749, 23.854], [0.533, 1.548, 21.921], [7.531, 2.794, 23.504], [2.348, 5.657, 20.292], [0.342, 2.036, 17.981], [9.28, 9.186, 23.913], [10.44, 6.414, 17.939], [1.006, 2.492, 16.067], [9.282, 0.133, 22.397], [0.422, 4.332, 16.609], [7.529, 6.789, 21.9], [9.906, 9.886, 14.777], [0.664, 6.311, 15.788], [9.869, 9.382, 12.879], [4.686, 3.377, 14.624], [6.432, 8.583, 14.793], [3.356, 9.917, 13.568], [8.332, 3.135, 19.177], [6.981, 5.123, 15.732], [0.57, 5.899, 13.814], [7.984, 1.395, 16.228], [5.709, 5.44, 20.203], [4.584, 1.174, 16.761], [3.666, 5.722, 14.857], [8.266, 3.667, 16.435], [7.983, 10.177, 14.84], [7.906, 8.378, 19.3], [3.034, 1.823, 12.413], [9.464, 10.197, 17.332], [7.203, 8.535, 16.871]]}, "structure_after_r2SCAN": {"cell_angstrom": [10.5, 10.5, 29.0], "elements": "O O Si Si Si Si O Si O O O Si O O O O O O O O Si Si Si Si O O O O O O O Si O O O O O O Si O Si O O O Si Si Si Si O O Si Si Si O O O Si O O O O O O Si Si Si O O O O O O Hf O O O Hf O Hf O O Hf Hf O Hf O O O O Hf O Hf Hf O O O O O O O O O O O O O O O O Hf O O Hf Hf O Hf O O O O Hf Hf Hf O Hf Hf Hf Hf O O O O O O Hf O O O O Hf Hf O O Hf Lu O Hg Lu Hg O Hg O Lu O Lu Hg O O O O O O", "tags": "010000111110011101010010010000100010011011011011111011111011000100110000112111222221222122211122112221212111111212222112121212211211222112112121111111111111111111", "positions_angstrom": [[1.488, 1.186, 6.873], [5.324, 2.746, 11.745], [5.208, 3.607, 6.217], [2.001, 6.512, 8.438], [0.108, 1.765, 7.567], [2.524, 10.424, 6.647], [0.356, 1.884, 11.704], [1.341, 1.914, 12.996], [3.074, 3.804, 10.465], [4.505, 9.438, 10.092], [5.746, 2.169, 15.246], [10.142, 4.735, 7.867], [2.964, 9.984, 8.166], [9.191, 8.527, 10.441], [6.898, 9.853, 10.782], [5.986, 7.458, 11.221], [0.076, 7.246, 5.073], [8.252, 3.555, 11.637], [6.92, 10.474, 6.086], [5.067, 9.367, 12.754], [5.449, 0.636, 6.419], [6.545, 5.991, 6.359], [3.3, 5.416, 10.587], [3.738, 6.014, 6.082], [5.057, 3.62, 7.833], [6.611, 3.828, 9.836], [7.717, 6.801, 5.603], [5.443, 2.107, 5.74], [2.614, 6.814, 5.249], [1.752, 9.341, 5.715], [2.458, 6.678, 9.943], [5.653, 4.68, 8.897], [9.348, 0.839, 7.058], [1.266, 7.563, 7.442], [7.25, 7.291, 13.528], [9.539, 5.99, 7.047], [3.376, 6.123, 7.667], [2.723, 2.515, 15.903], [9.146, 4.767, 10.896], [9.103, 8.836, 6.188], [5.583, 9.025, 11.232], [0.485, 1.707, 9.129], [10.342, 3.314, 7.087], [0.775, 9.987, 10.773], [6.624, 3.746, 11.452], [9.23, 7.217, 6.003], [3.803, 2.508, 11.117], [6.975, 6.544, 12.158], [4.747, 5.533, 9.928], [9.291, 4.523, 9.28], [0.036, 0.916, 10.464], [4.172, 0.146, 9.044], [10.367, 8.828, 11.543], [8.286, 6.102, 11.263], [0.135, 4.975, 11.559], [0.763, 7.515, 11.839], [1.134, 6.017, 12.308], [7.96, 9.428, 8.283], [3.776, 1.415, 9.949], [8.973, 0.619, 10.162], [6.523, 4.466, 5.791], [3.907, 4.44, 5.654], [3.986, 0.092, 5.9], [8.221, 9.705, 9.88], [1.427, 7.761, 5.825], [8.323, 10.082, 6.856], [6.21, 5.063, 12.327], [2.77, 5.707, 12.092], [5.176, 6.732, 5.892], [1.083, 5.178, 8.478], [6.45, 5.825, 8.009], [5.37, 0.556, 8.039], [0.148, 0.412, 18.644], [3.99, 2.563, 18.437], [7.182, 4.441, 21.955], [2.054, 7.579, 15.884], [5.761, 9.304, 18.426], [8.987, 5.889, 20.048], [7.183, 8.222, 23.334], [0.188, 6.975, 21.752], [3.683, 4.446, 21.964], [5.433, 5.557, 22.238], [3.681, 8.224, 23.339], [2.154, 8.075, 18.911], [5.433, 0.313, 22.246], [0.183, 4.445, 21.964], [8.932, 1.676, 23.726], [4.221, 9.77, 15.661], [1.932, 1.68, 23.734], [3.682, 2.976, 23.358], [5.433, 1.678, 23.724], [0.439, 7.128, 19.636], [7.054, 6.716, 19.706], [8.929, 0.646, 19.96], [1.933, 9.373, 23.77], [1.933, 4.125, 23.777], [1.048, 3.138, 13.938], [9.519, 8.148, 15.577], [8.929, 4.121, 23.776], [0.186, 9.699, 21.954], [3.675, 1.727, 21.771], [-0.333, 8.888, 19.014], [1.931, 6.93, 23.717], [1.429, 10.406, 17.095], [7.181, 1.723, 21.769], [6.563, 0.892, 17.804], [1.373, 0.469, 13.803], [9.709, 1.556, 15.149], [5.316, 8.208, 20.073], [3.631, 1.241, 19.705], [5.538, 0.544, 20.146], [3.671, 6.975, 21.753], [8.963, 4.634, 17.938], [0.185, 8.223, 23.339], [5.435, 9.369, 23.766], [1.933, 0.319, 22.252], [7.183, 9.696, 21.948], [4.446, 7.76, 17.796], [7.626, 6.162, 17.805], [3.681, 9.7, 21.954], [8.764, 8.413, 17.518], [0.183, 2.976, 23.358], [2.801, 8.934, 17.107], [8.934, 6.926, 23.706], [7.308, 1.633, 19.628], [8.933, 5.556, 22.238], [1.932, 5.563, 22.243], [3.791, 6.957, 19.619], [5.119, 6.514, 15.042], [5.436, 4.122, 23.776], [3.956, 10.349, 18.241], [1.761, 0.559, 19.978], [5.431, 6.928, 23.704], [0.184, 1.728, 21.771], [7.183, 2.974, 23.354], [1.996, 5.859, 20.105], [-0.088, 2.253, 17.836], [8.932, 9.366, 23.764], [10.171, 6.564, 17.842], [0.683, 2.657, 15.981], [8.934, 0.313, 22.247], [-0.002, 4.466, 16.397], [7.181, 6.969, 21.75], [9.593, 10.055, 14.786], [0.284, 6.508, 15.77], [9.782, 9.399, 12.905], [4.17, 3.371, 14.388], [6.165, 8.749, 14.759], [3.199, 10.027, 13.49], [7.941, 3.373, 19.076], [6.457, 5.145, 15.721], [1.2, 5.911, 13.92], [7.681, 1.605, 16.064], [5.364, 5.63, 20.03], [4.358, 1.377, 16.684], [3.21, 6.05, 14.631], [7.869, 3.848, 16.363], [7.666, 10.34, 14.665], [7.569, 8.574, 19.172], [2.936, 2.052, 12.42], [9.152, 10.324, 17.037], [6.831, 8.701, 16.763]]}, "run_times": ["melt and quench of 2 cells with the learned potential PET-MAD, 64 runs (162 atoms): 2,402 to 5,779 s each on 4 vCPUs (AMD EPYC, Intel Xeon).", "r²SCAN relaxation, 122 runs (162 atoms): 155 to 1,559 s each on 16 vCPUs (AMD EPYC, Intel Xeon).", "HSE06 single point, 3 runs (162 atoms): 502 to 911 s each on 16 vCPUs (AMD EPYC, Intel Xeon)."]}